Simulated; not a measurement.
{"material": "amorphous GeSiO₄ on Si", "family": "amorphous insulators on silicon, germanium and other cubic channels", "design": {"channel": "Si", "host": "Ge", "guest": "Si", "share": 0.5, "nitrogen": 0}, "what": "one periodic stack of amorphous GeSiO₄ and Si(001), with two interfaces", "formula": "Ge21O100Si109", "method": "A stack is periodic, with two abrupt interfaces on Si(001), and has no native oxide, interlayer, hydrogen or fixed charge. The insulator has just enough extra anions to take the electrons of the faces' cut bonds. The insulator was melted and quenched between the faces by the learned potential PET-MAD, with every mass set to 25 u, under restraints that keep the channel whole, its back bonds free of anions, the anions apart and the film unpolarised. Then r²SCAN relaxed it for up to about eight steps at one k-point, with the channel's inner planes held, and lined up the two sides by the potentials at their atoms. The insulator's edges are medians over 6 cells of the glass alone, which PET-MAD quenched and r²SCAN relaxed. They are from PBE0 with 1/ε∞ of exact exchange, in one snapshot of PET-MAD's zero-point and 300 K vibrations. The channel's edges are HSE06's at r²SCAN's lattice, with the valence edge raised as spin–orbit coupling raises r²SCAN's. The code is our DFT code, but for the channel's lattice and spin–orbit shift and the glass's ε∞, which are VASP's.", "check_against_measurements": {"summary": "This method failed its check, against internal photoemission from one group on 12 channels and photoemission from seven groups on silicon. Between channels, a change in the insulator's conduction edge over the channel's valence edge was 0.68 eV off (root mean square), where 0.5 was allowed and predicting no change gives 0.70. A change of insulator was 0.69 eV off for electrons, against 0.64, and 0.87 for holes, against 0.92. Without silica, both were about twice as far off as predicting no change. Against internal photoemission, the conduction edges of insulators other than silica lay 0.5 eV too low on silicon, on average, and 0.5 eV too high on germanium. Barriers for holes were 0.7 eV too high on average, and Al₂O₃'s and HfO₂'s on silicon 0.9 to 2.3 eV too high. Nine of the alloy channels weren't compared, SiGe among them. The channel's gap, which the barrier for electrons subtracts, is unchecked, as are the density, the permittivity and the bonds.", "properties": {}}, "caveats": ["The potential feels no long-range field, and it sets where the ions near the interface end up, and so the interface's dipole. Melting eight pairs again in r²SCAN moved their mean barriers by up to 0.7 eV, and the standard errors leave that out.", "A stack has a gap if r²SCAN gives it over 0.3 eV at its one k-point. The others are averaged in, and the mean is unsound if they are the majority.", "By our own rule, a cell is partly crystallised if its cations' strongest Bragg peak is over half a perfect crystal's. Glassy ones have 0.15 to 0.4 of it, and some lie between.", "The hybrid's gaps of these glasses can miss those of real films by about 2 eV either way. Silica's is 9.9 eV against a measured 8.9 (Afanas'ev and Stesmans, 2000)."], "against_photoemission": "This very pair wasn't compared. In the check's Si₀.₆Hf₀.₄O₂ on Si, the insulator's conduction edge over the channel's valence edge is 0.28 eV above one group's measured value, and the barrier for holes is 1.22 eV above one group's measured value. In the check's SiO₂ on Si, the insulator's conduction edge over the channel's valence edge is 0.11 eV below the median of 3 series of measurements (whose values span 0.2 eV), and the barrier for holes is 1.13 eV above the median of 5 series of measurements (whose values span 0.5 eV). This design may miss by another amount.", "this_stack": {"electron_barrier_ev": null, "hole_barrier_ev": null, "r2scan_gap_at_one_k_point_ev": 0.043}, "mean_of_all_stacks": {"electron_barrier_ev": null, "hole_barrier_ev": null, "percent_with_a_gap": 0.0}, "partly_crystallised": false, "strongest_bragg_peak_of_the_cations": 0.244, "mean_atom_of_the_channel_faces": {"bonds_to_insulator_anions": 2.312, "bonds_to_insulator_cations": 0.062, "bonds_along_the_face": 0.0, "share_with_under_four_bonds": 0.0}, "largest_force_left_ev_angstrom": 0.06, "quench_ps": 14.1, "structure_from_learned_potential": {"lattice_angstrom": [[10.88, 0.0, 0.0], [0.0, 10.88, 0.0], [0.0, 0.0, 32.072]], "sites_fractional": [["Si", 0.0528, 0.063, 0.4171], ["Si", 0.2302, 0.2594, 0.4537], ["Si", 0.0106, 0.4163, 0.448], ["Si", 0.2782, 0.7642, 0.4236], ["Si", 0.4905, 0.9663, 0.4252], ["Si", 0.7696, 0.2617, 0.4263], ["Si", 0.448, 0.45, 0.4251], ["Si", 0.7752, 0.7448, 0.4297], ["Si", 0.0569, 0.4423, 0.3782], ["Si", 0.4006, 0.1023, 0.377], ["Si", 0.1311, 0.8802, 0.3845], ["Si", 0.3738, 0.6158, 0.3822], ["Si", 0.6226, 0.3737, 0.3862], ["Si", 0.8784, 0.1317, 0.3805], ["Si", 0.6347, 0.8592, 0.384], ["Si", 0.8916, 0.6077, 0.3791], ["Si", 0.998, 0.2615, 0.3393], ["Si", 0.2528, 0.9984, 0.3389], ["Si", 0.0026, 0.7552, 0.3403], ["Si", 0.2397, 0.5022, 0.3409], ["Si", 0.5054, 0.2515, 0.34], ["Si", 0.7513, 0.9977, 0.3409], ["Si", 0.5012, 0.7444, 0.3401], ["Si", 0.7449, 0.499, 0.34], ["Si", 0.125, 0.125, 0.2968], ["Si", 0.375, 0.375, 0.2968], ["Si", 0.125, 0.625, 0.2968], ["Si", 0.375, 0.875, 0.2968], ["Si", 0.625, 0.125, 0.2968], ["Si", 0.875, 0.375, 0.2968], ["Si", 0.625, 0.625, 0.2968], ["Si", 0.875, 0.875, 0.2968], ["Si", 0.0, 0.0, 0.2544], ["Si", 0.25, 0.25, 0.2544], ["Si", 0.0, 0.5, 0.2544], ["Si", 0.25, 0.75, 0.2544], ["Si", 0.5, 0.0, 0.2544], ["Si", 0.75, 0.25, 0.2544], ["Si", 0.5, 0.5, 0.2544], ["Si", 0.75, 0.75, 0.2544], ["Si", 0.125, 0.375, 0.212], ["Si", 0.375, 0.125, 0.212], ["Si", 0.125, 0.875, 0.212], ["Si", 0.375, 0.625, 0.212], ["Si", 0.625, 0.375, 0.212], ["Si", 0.875, 0.125, 0.212], ["Si", 0.625, 0.875, 0.212], ["Si", 0.875, 0.625, 0.212], ["Si", 0.0, 0.25, 0.1696], ["Si", 0.25, 0.0, 0.1696], ["Si", 0.0, 0.75, 0.1696], ["Si", 0.25, 0.5, 0.1696], ["Si", 0.5, 0.25, 0.1696], ["Si", 0.75, 0.0, 0.1696], ["Si", 0.5, 0.75, 0.1696], ["Si", 0.75, 0.5, 0.1696], ["Si", 0.125, 0.125, 0.1272], ["Si", 0.375, 0.375, 0.1272], ["Si", 0.125, 0.625, 0.1272], ["Si", 0.375, 0.875, 0.1272], ["Si", 0.625, 0.125, 0.1272], ["Si", 0.875, 0.375, 0.1272], ["Si", 0.625, 0.625, 0.1272], ["Si", 0.875, 0.875, 0.1272], ["Si", 0.9994, 0.0046, 0.084], ["Si", 0.2564, 0.2417, 0.0848], ["Si", 0.0027, 0.4998, 0.0855], ["Si", 0.248, 0.7501, 0.0843], ["Si", 0.5056, 0.9959, 0.0829], ["Si", 0.7481, 0.2505, 0.0845], ["Si", 0.499, 0.5054, 0.0842], ["Si", 0.7499, 0.748, 0.0834], ["Si", 0.141, 0.3806, 0.0481], ["Si", 0.3881, 0.1263, 0.0402], ["Si", 0.1315, 0.8852, 0.0428], ["Si", 0.368, 0.6251, 0.0399], ["Si", 0.6381, 0.3923, 0.0443], ["Si", 0.8697, 0.1235, 0.0398], ["Si", 0.6181, 0.8601, 0.0372], ["Si", 0.8835, 0.6275, 0.0431], ["Si", 0.9264, 0.2532, 0.9843], ["Si", 0.2743, 0.9872, 0.9988], ["Si", 0.0027, 0.7665, 0.0014], ["Si", 0.2745, 0.4666, 0.0004], ["Si", 0.502, 0.2781, 0.0032], ["Si", 0.7677, 0.9664, 0.9997], ["Si", 0.4623, 0.7635, 0.9921], ["Si", 0.791, 0.4933, 0.9904], ["O", 0.2631, 0.8194, 0.538], ["Si", 0.663, 0.3051, 0.6029], ["Si", 0.5624, 0.5483, 0.5889], ["Ge", 0.1289, 0.0858, 0.7033], ["O", 0.9864, 0.02, 0.8281], ["O", 0.0792, 0.1559, 0.8952], ["O", 0.2402, 0.0116, 0.8631], ["O", 0.7007, 0.3673, 0.6474], ["Ge", 0.7484, 0.9034, 0.7251], ["Ge", 0.2824, 0.2676, 0.6175], ["O", 0.8788, 0.3447, 0.4473], ["O", 0.6934, 0.073, 0.5345], ["O", 0.8013, 0.5523, 0.6886], ["O", 0.8683, 0.6362, 0.5414], ["O", 0.2689, 0.6775, 0.8979], ["Ge", 0.3189, 0.544, 0.6421], ["O", 0.1938, 0.6381, 0.6573], ["O", 0.7004, 0.8351, 0.5672], ["O", 0.4951, 0.6992, 0.947], ["O", 0.9811, 0.4226, 0.5449], ["O", 0.4734, 0.0138, 0.6507], ["O", 0.5742, 0.2245, 0.9614], ["O", 0.3193, 0.2788, 0.564], ["O", 0.2542, 0.9853, 0.7016], ["O", 0.4825, 0.6536, 0.7649], ["O", 0.2819, 0.1734, 0.4902], ["Si", 0.159, 0.1738, 0.9366], ["O", 0.6204, 0.1097, 0.7773], ["O", 0.822, 0.2215, 0.9495], ["Ge", 0.1137, 0.7039, 0.9067], ["O", 0.7791, 0.7442, 0.7368], ["O", 0.1018, 0.8163, 0.8652], ["Ge", 0.2783, 0.4109, 0.9104], ["O", 0.9975, 0.5999, 0.8931], ["Si", 0.597, 0.228, 0.7461], ["O", 0.4108, 0.2566, 0.65], ["Ge", 0.3542, 0.9192, 0.6665], ["O", 0.5046, 0.6959, 0.8578], ["O", 0.2876, 0.8653, 0.6205], ["O", 0.8856, 0.8598, 0.9821], ["O", 0.4106, 0.5407, 0.6877], ["O", 0.2334, 0.6732, 0.7361], ["O", 0.2786, 0.2586, 0.9272], ["O", 0.4926, 0.5043, 0.4704], ["O", 0.0949, 0.9902, 0.5733], ["O", 0.9774, 0.9549, 0.9136], ["Ge", 0.7896, 0.9729, 0.5606], ["Si", 0.8536, 0.8959, 0.9297], ["O", 0.565, 0.4009, 0.5815], ["O", 0.8257, 0.611, 0.9594], ["O", 0.0078, 0.2475, 0.5995], ["Si", 0.6917, 0.2889, 0.9382], ["O", 0.1787, 0.4276, 0.8684], ["O", 0.9604, 0.303, 0.7458], ["O", 0.5033, 0.2037, 0.5162], ["O", 0.154, 0.3696, 0.787], ["Ge", 0.4261, 0.6409, 0.9013], ["O", 0.0711, 0.8225, 0.4866], ["Ge", 0.4904, 0.6553, 0.4922], ["O", 0.1113, 0.6305, 0.5352], ["O", 0.5886, 0.4243, 0.827], ["O", 0.1325, 0.6017, 0.815], ["O", 0.8084, 0.783, 0.9014], ["Si", 0.7123, 0.4025, 0.8536], ["Si", 0.1742, 0.7408, 0.5089], ["O", 0.9822, 0.5419, 0.4742], ["Si", 0.2013, 0.4704, 0.8202], ["Si", 0.9194, 0.3564, 0.5851], ["Ge", 0.8416, 0.6243, 0.9052], ["Ge", 0.0316, 0.0907, 0.613], ["Ge", 0.3532, 0.1013, 0.8402], ["O", 0.0033, 0.0422, 0.4654], ["O", 0.4245, 0.4783, 0.9024], ["O", 0.8704, 0.5366, 0.7654], ["Ge", 0.4488, 0.3647, 0.8108], ["O", 0.5994, 0.6178, 0.5431], ["O", 0.2113, 0.0474, 0.9574], ["O", 0.7105, 0.3222, 0.7461], ["O", 0.1995, 0.1348, 0.6276], ["O", 0.9096, 0.399, 0.994], ["O", 0.8761, 0.8517, 0.4404], ["Ge", 0.7352, 0.7166, 0.5325], ["O", 0.348, 0.4901, 0.8117], ["O", 0.6079, 0.173, 0.6147], ["O", 0.2169, 0.4937, 0.954], ["O", 0.3681, 0.8779, 0.9829], ["O", 0.165, 0.1676, 0.4193], ["O", 0.393, 0.3775, 0.9914], ["Ge", 0.1591, 0.7588, 0.814], ["Ge", 0.3897, 0.669, 0.7206], ["Si", 0.5255, 0.0191, 0.8013], ["O", 0.4737, 0.3012, 0.7618], ["O", 0.8235, 0.3554, 0.8241], ["O", 0.0539, 0.8282, 0.7821], ["Si", 0.1027, 0.3439, 0.7397], ["O", 0.6949, 0.2002, 0.4648], ["O", 0.1215, 0.3454, 0.4722], ["Si", 0.7725, 0.4975, 0.6444], ["O", 0.4304, 0.7995, 0.6922], ["O", 0.3832, 0.0564, 0.7876], ["O", 0.506, 0.0469, 0.8517], ["O", 0.871, 0.9011, 0.5196], ["Si", 0.365, 0.1739, 0.5325], ["O", 0.8703, 0.0348, 0.6006], ["O", 0.233, 0.4171, 0.6271], ["O", 0.706, 0.7129, 0.4765], ["O", 0.1719, 0.2401, 0.712], ["O", 0.8516, 0.9602, 0.7644], ["O", 0.068, 0.2374, 0.9706], ["O", 0.6778, 0.5878, 0.6182], ["O", 0.5508, 0.0103, 0.4691], ["Si", 0.5168, 0.1538, 0.6551], ["O", 0.7482, 0.5355, 0.8744], ["Si", 0.1323, 0.6138, 0.7036], ["O", 0.3657, 0.2632, 0.8442], ["Si", 0.9894, 0.9653, 0.7807], ["O", 0.9992, 0.6755, 0.7094], ["Ge", 0.2481, 0.9402, 0.5745], ["O", 0.6818, 0.298, 0.8884], ["O", 0.3396, 0.3434, 0.4326], ["O", 0.2483, 0.6901, 0.4677], ["Si", 0.6118, 0.1212, 0.4966], ["O", 0.3112, 0.8038, 0.8102], ["O", 0.7836, 0.3018, 0.5732], ["O", 0.425, 0.5905, 0.6024], ["O", 0.0116, 0.0543, 0.6668], ["O", 0.7438, 0.9828, 0.9484], ["Ge", 0.076, 0.0079, 0.8718], ["Ge", 0.8404, 0.3793, 0.7704], ["O", 0.084, 0.7408, 0.9589], ["Si", 0.9851, 0.5572, 0.5248], ["O", 0.8983, 0.4679, 0.6187], ["Ge", 0.4629, 0.7504, 0.8079], ["O", 0.118, 0.4691, 0.7131], ["O", 0.0735, 0.054, 0.7531], ["O", 0.5587, 0.875, 0.7942], ["O", 0.5805, 0.1755, 0.6997], ["Si", 0.9551, 0.9079, 0.4791], ["O", 0.3803, 0.8697, 0.4365], ["Si", 0.8637, 0.6303, 0.7259], ["O", 0.697, 0.4277, 0.9565], ["O", 0.3595, 0.041, 0.5549]]}, "structure_after_r2scan": {"lattice_angstrom": [[10.88, 0.0, 0.0], [0.0, 10.88, 0.0], [0.0, 0.0, 32.072]], "sites_fractional": [["Si", 0.0543, 0.0581, 0.4168], ["Si", 0.2331, 0.2551, 0.4526], ["Si", 0.013, 0.4082, 0.4474], ["Si", 0.281, 0.7608, 0.4228], ["Si", 0.4929, 0.961, 0.4243], ["Si", 0.7712, 0.2551, 0.4258], ["Si", 0.4514, 0.4463, 0.4241], ["Si", 0.7807, 0.7396, 0.4286], ["Si", 0.0576, 0.439, 0.3777], ["Si", 0.4004, 0.1018, 0.3784], ["Si", 0.133, 0.877, 0.3841], ["Si", 0.375, 0.6119, 0.3815], ["Si", 0.6244, 0.3687, 0.3858], ["Si", 0.8798, 0.1267, 0.38], ["Si", 0.637, 0.8541, 0.3837], ["Si", 0.8924, 0.6039, 0.379], ["Si", 0.998, 0.2594, 0.3391], ["Si", 0.2541, 0.9982, 0.339], ["Si", 0.002, 0.754, 0.3402], ["Si", 0.2391, 0.4991, 0.3405], ["Si", 0.5047, 0.2484, 0.3398], ["Si", 0.7504, 0.9955, 0.3405], ["Si", 0.5008, 0.7432, 0.3398], ["Si", 0.7441, 0.4976, 0.3398], ["Si", 0.125, 0.125, 0.2968], ["Si", 0.375, 0.375, 0.2968], ["Si", 0.125, 0.625, 0.2968], ["Si", 0.375, 0.875, 0.2968], ["Si", 0.625, 0.125, 0.2968], ["Si", 0.875, 0.375, 0.2968], ["Si", 0.625, 0.625, 0.2968], ["Si", 0.875, 0.875, 0.2968], ["Si", 0.0, 0.0, 0.2544], ["Si", 0.25, 0.25, 0.2544], ["Si", 0.0, 0.5, 0.2544], ["Si", 0.25, 0.75, 0.2544], ["Si", 0.5, 0.0, 0.2544], ["Si", 0.75, 0.25, 0.2544], ["Si", 0.5, 0.5, 0.2544], ["Si", 0.75, 0.75, 0.2544], ["Si", 0.125, 0.375, 0.212], ["Si", 0.375, 0.125, 0.212], ["Si", 0.125, 0.875, 0.212], ["Si", 0.375, 0.625, 0.212], ["Si", 0.625, 0.375, 0.212], ["Si", 0.875, 0.125, 0.212], ["Si", 0.625, 0.875, 0.212], ["Si", 0.875, 0.625, 0.212], ["Si", 0.0, 0.25, 0.1696], ["Si", 0.25, 0.0, 0.1696], ["Si", 0.0, 0.75, 0.1696], ["Si", 0.25, 0.5, 0.1696], ["Si", 0.5, 0.25, 0.1696], ["Si", 0.75, 0.0, 0.1696], ["Si", 0.5, 0.75, 0.1696], ["Si", 0.75, 0.5, 0.1696], ["Si", 0.125, 0.125, 0.1272], ["Si", 0.375, 0.375, 0.1272], ["Si", 0.125, 0.625, 0.1272], ["Si", 0.375, 0.875, 0.1272], ["Si", 0.625, 0.125, 0.1272], ["Si", 0.875, 0.375, 0.1272], ["Si", 0.625, 0.625, 0.1272], ["Si", 0.875, 0.875, 0.1272], ["Si", 0.9988, 0.0046, 0.0844], ["Si", 0.2555, 0.2423, 0.0849], ["Si", 0.0016, 0.5005, 0.0856], ["Si", 0.2476, 0.7505, 0.0844], ["Si", 0.5041, 0.9961, 0.0829], ["Si", 0.7465, 0.2513, 0.0845], ["Si", 0.499, 0.5042, 0.0842], ["Si", 0.7504, 0.7484, 0.0836], ["Si", 0.1343, 0.376, 0.0478], ["Si", 0.3859, 0.1264, 0.0401], ["Si", 0.1307, 0.8863, 0.0432], ["Si", 0.3668, 0.6245, 0.0402], ["Si", 0.6369, 0.3916, 0.0433], ["Si", 0.8681, 0.1227, 0.0408], ["Si", 0.6162, 0.8591, 0.0374], ["Si", 0.8824, 0.6268, 0.0429], ["Si", 0.9225, 0.2522, 0.9856], ["Si", 0.2723, 0.9871, 0.9993], ["Si", 0.0002, 0.768, 0.0026], ["Si", 0.2714, 0.4653, 0.0017], ["Si", 0.499, 0.278, 0.0033], ["Si", 0.7646, 0.9677, 0.0006], ["Si", 0.4595, 0.7639, 0.9933], ["Si", 0.7853, 0.4924, 0.9934], ["O", 0.2646, 0.8091, 0.5384], ["Si", 0.6661, 0.3005, 0.6038], ["Si", 0.5649, 0.5418, 0.5877], ["Ge", 0.1328, 0.082, 0.7036], ["O", 0.983, 0.0204, 0.8277], ["O", 0.0774, 0.1542, 0.8951], ["O", 0.2348, 0.0096, 0.8617], ["O", 0.7021, 0.3655, 0.6481], ["Ge", 0.7456, 0.9027, 0.7261], ["Ge", 0.2847, 0.2602, 0.6165], ["O", 0.8825, 0.3343, 0.4474], ["O", 0.6982, 0.0651, 0.534], ["O", 0.7972, 0.5576, 0.6875], ["O", 0.8724, 0.6279, 0.5416], ["O", 0.2642, 0.6784, 0.8985], ["Ge", 0.3217, 0.5372, 0.6417], ["O", 0.1952, 0.6305, 0.6563], ["O", 0.7069, 0.8265, 0.5663], ["O", 0.492, 0.7008, 0.9475], ["O", 0.9855, 0.4155, 0.5462], ["O", 0.4773, 0.0083, 0.6509], ["O", 0.5695, 0.226, 0.9609], ["O", 0.32, 0.2693, 0.5632], ["O", 0.2592, 0.9831, 0.7019], ["O", 0.481, 0.6522, 0.7653], ["O", 0.2865, 0.1684, 0.4888], ["Si", 0.1552, 0.1725, 0.9371], ["O", 0.6175, 0.1075, 0.7782], ["O", 0.8176, 0.2197, 0.9508], ["Ge", 0.1092, 0.7034, 0.908], ["O", 0.786, 0.7465, 0.7378], ["O", 0.0981, 0.8161, 0.866], ["Ge", 0.2735, 0.4112, 0.9116], ["O", 0.9938, 0.5997, 0.894], ["Si", 0.5946, 0.2256, 0.747], ["O", 0.4133, 0.2506, 0.649], ["Ge", 0.3569, 0.9151, 0.6664], ["O", 0.4988, 0.6949, 0.8584], ["O", 0.2912, 0.86, 0.6206], ["O", 0.8839, 0.8618, 0.983], ["O", 0.4118, 0.5364, 0.6878], ["O", 0.2331, 0.6696, 0.735], ["O", 0.274, 0.2582, 0.9275], ["O", 0.4972, 0.4978, 0.47], ["O", 0.0978, 0.9825, 0.5743], ["O", 0.9708, 0.9553, 0.9135], ["Ge", 0.7947, 0.9653, 0.5601], ["Si", 0.8483, 0.8952, 0.9305], ["O", 0.5674, 0.3939, 0.5816], ["O", 0.8235, 0.6099, 0.9608], ["O", 0.0104, 0.2408, 0.6011], ["Si", 0.6894, 0.2898, 0.9388], ["O", 0.1766, 0.4282, 0.8688], ["O", 0.959, 0.3007, 0.746], ["O", 0.5074, 0.1938, 0.5169], ["O", 0.1515, 0.3683, 0.7874], ["Ge", 0.421, 0.6414, 0.9026], ["O", 0.0742, 0.8147, 0.4864], ["Ge", 0.4965, 0.6513, 0.4891], ["O", 0.1157, 0.6202, 0.534], ["O", 0.5861, 0.4231, 0.8279], ["O", 0.13, 0.601, 0.8147], ["O", 0.8042, 0.7812, 0.9026], ["Si", 0.7108, 0.402, 0.8543], ["Si", 0.1771, 0.7322, 0.5082], ["O", 0.9815, 0.5324, 0.4742], ["Si", 0.1987, 0.4698, 0.8206], ["Si", 0.9234, 0.3506, 0.5863], ["Ge", 0.8377, 0.6222, 0.9072], ["Ge", 0.0337, 0.083, 0.6135], ["Ge", 0.3483, 0.1006, 0.8403], ["O", 0.0089, 0.0369, 0.4655], ["O", 0.4191, 0.479, 0.9031], ["O", 0.8688, 0.5337, 0.764], ["Ge", 0.4464, 0.3638, 0.8116], ["O", 0.6022, 0.6103, 0.542], ["O", 0.2076, 0.0459, 0.9577], ["O", 0.7092, 0.3188, 0.7463], ["O", 0.2016, 0.1291, 0.6284], ["O", 0.9056, 0.3971, 0.9953], ["O", 0.8788, 0.848, 0.4407], ["Ge", 0.739, 0.707, 0.5317], ["O", 0.3455, 0.4889, 0.8117], ["O", 0.6139, 0.1679, 0.6163], ["O", 0.2121, 0.493, 0.9551], ["O", 0.365, 0.8776, 0.9829], ["O", 0.1631, 0.1651, 0.4187], ["O", 0.3897, 0.3768, 0.9911], ["Ge", 0.1546, 0.7583, 0.8153], ["Ge", 0.3898, 0.665, 0.7206], ["Si", 0.5211, 0.0174, 0.802], ["O", 0.4725, 0.3003, 0.7627], ["O", 0.8211, 0.3557, 0.8239], ["O", 0.0494, 0.8263, 0.7827], ["Si", 0.1019, 0.3411, 0.7401], ["O", 0.6969, 0.1934, 0.4644], ["O", 0.1248, 0.34, 0.4721], ["Si", 0.7743, 0.4953, 0.644], ["O", 0.4315, 0.7953, 0.6925], ["O", 0.3801, 0.0562, 0.7877], ["O", 0.5003, 0.0454, 0.8522], ["O", 0.8799, 0.897, 0.52], ["Si", 0.3674, 0.1655, 0.5313], ["O", 0.8737, 0.0277, 0.6008], ["O", 0.2365, 0.4101, 0.6265], ["O", 0.7122, 0.7037, 0.4757], ["O", 0.1718, 0.2371, 0.7128], ["O", 0.8537, 0.9667, 0.762], ["O", 0.063, 0.2363, 0.9702], ["O", 0.6812, 0.5826, 0.6163], ["O", 0.5533, 0.0028, 0.4687], ["Si", 0.5192, 0.1487, 0.6555], ["O", 0.7473, 0.535, 0.8744], ["Si", 0.1332, 0.609, 0.7026], ["O", 0.3626, 0.2619, 0.8444], ["Si", 0.9896, 0.9652, 0.7806], ["O", 0.0, 0.6711, 0.708], ["Ge", 0.2503, 0.9313, 0.5741], ["O", 0.6825, 0.2968, 0.8887], ["O", 0.3404, 0.343, 0.432], ["O", 0.2525, 0.6846, 0.467], ["Si", 0.6152, 0.1127, 0.4961], ["O", 0.3066, 0.8023, 0.8098], ["O", 0.7873, 0.2972, 0.5745], ["O", 0.4282, 0.5838, 0.6023], ["O", 0.0153, 0.0473, 0.6676], ["O", 0.7383, 0.9815, 0.9493], ["Ge", 0.0706, 0.0069, 0.8721], ["Ge", 0.8387, 0.3773, 0.7703], ["O", 0.0801, 0.7436, 0.9596], ["Si", 0.9884, 0.5481, 0.5245], ["O", 0.9023, 0.4615, 0.6203], ["Ge", 0.4579, 0.7482, 0.8086], ["O", 0.1179, 0.465, 0.713], ["O", 0.0794, 0.0503, 0.7537], ["O", 0.5542, 0.8732, 0.7951], ["O", 0.5776, 0.1719, 0.7008], ["Si", 0.9603, 0.9028, 0.4788], ["O", 0.3819, 0.8657, 0.4369], ["Si", 0.8645, 0.6298, 0.7251], ["O", 0.6968, 0.4285, 0.9561], ["O", 0.3599, 0.0325, 0.5538]]}, "definitions": "The barrier for holes is the channel's valence edge less the insulator's, and that for electrons is the insulator's conduction edge less the channel's. By our own rule, the glass's valence edge passes over one filled level for every 20 anions, which in oxides usually puts it 0.2 to 0.7 eV under the highest, and with nitrogen can put it further. Its conduction edge passes over up to as many empty levels that are spread over fewer than ten atoms.", "notes_on_the_results": {"why_null": "Most of this design's stacks have no gap, so charge can cross their interfaces and pin the line-up. The mean barriers are left null, as are those of each stack with no gap."}, "run_times": ["r²SCAN and HSE06 on the channel's crystal in our DFT code (8 atoms): 26 s on 16 vCPUs (Intel Xeon).", "melt, quench and vibrations of the glass with PET-MAD, 6 runs (114 atoms): 1,034 to 2,218 s each on 4 vCPUs (AMD EPYC, Intel Xeon).", "r²SCAN relaxation of the glass in our DFT code, 6 runs (114 atoms): 96 to 491 s each on 16 vCPUs (AMD EPYC).", "levels of the glass in our DFT code, once with HSE06 and twice with dielectric-dependent PBE0, 6 runs (114 atoms): 272 to 315 s each on 16 vCPUs (AMD EPYC).", "melt and quench of the insulator on the channel with PET-MAD, 10 runs (230 atoms): 519 to 1,600 s each on 16 vCPUs (AMD EPYC, Intel Xeon).", "r²SCAN relaxation of the stack in our DFT code, 10 runs (230 atoms): 78 to 550 s each on 16 vCPUs (AMD EPYC, Intel Xeon)."]}